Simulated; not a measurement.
{"material": "ScNi₂Ga on 4H-SiC(0001)", "family": "contacts to silicon carbide", "design": {"semiconductor": "4H-SiC", "face": "(0001)", "contact": "ScNi2Ga"}, "name": "ScNi₂Ga on 4H-SiC(0001)", "semiconductor": "4H-SiC", "semiconductor_face": "(0001)", "contact": "ScNi2Ga", "contact_structure": "relaxed from COD 1523490", "contact_space_group": "Fm-3m", "spin": "none, so any magnetic order is left out", "terminating_element": null, "segregated_element": null, "method": "Periodic cells of alternating semiconductor and contact, each with two interfaces and its own orientation of the contact, which takes the strain. The learned potential PET-MAD chose each cell's endings and arrangement. Our DFT code then relaxed all but the semiconductor's middle in r²SCAN (PAW, 480 eV). A barrier joins r²SCAN's Fermi level to the bulk's HSE06 band edges through the electrostatic potential in that middle, with spin–orbit coupling in the valence edge. It is the named face's, and the interface energy is the mean of that face's and the opposite one's. The interface energy is against the bulk semiconductor and the strained contact, whose strain energy is the learned potential's, at the chemical potentials given, and against the pure element for any added atoms. A relaxation has settled once its forces are under 0.12 eV/Å and the next step promises under 0.03 eV, or once they are under 0.35 eV/Å and two steps have gained under 0.03 eV.", "check_against_measurements": {"summary": "This method failed its comparison with measurements on such contacts. Against 8 published barriers of cleanly laid or reacted contacts on bare 6H-SiC, it was 0.39 eV off (root mean square), and 0.18 eV too high on average. Seven more, on oxygen-covered 3C-SiC, were 0.71 eV too low. Over all 15, the difference between two contacts was 0.51 eV off, which is worse than the 0.41 eV of predicting none, and had the right sign in only 12 of 23 pairs that differ by 0.2 eV or more. Most compounds, and interface energies, are unchecked. The calculated gaps are 0.11 to 0.14 eV under the measured ones in Hara's thesis (Kyoto University). So these values are this method's, and aren't known to be a real contact's.", "properties": {}}, "notes": ["with one cell, the barrier is that of the arrangement found, and another search could give a different one", "on this polar face the barrier is rough, as the potential's slope in the semiconductor's middle is followed in a straight line to the face", "every interface is clean and at 0 K; the search lets the outer 3 to 4 Å of each crystal mix, which for a reactive metal can take up most or all of the contact, as that may be only 11 Å thick", "the search is short and can miss the lowest arrangement, and the barriers have no image lowering or band bending", "the k-mesh is shifted to leave out the zone's centre, so states at a band's very edge aren't sampled; a negative barrier means that the Fermi level lies in the band, and its size is rough", "VASP supplied the band edges' small steps from the k-mesh to the true extrema, and the spin–orbit shift", "the search could add or remove outer atoms, so the element that meets the contact needn't be the one that usually ends this face"], "electron_barrier_eV": 1.12, "hole_barrier_eV": 2.01, "hse06_band_gap_eV": 3.14, "interface_energy_J_per_m2": 1.15, "values_are": "means over the cells", "cells_without_a_result": 0, "barrier_standard_error_eV": 0.27, "barrier_standard_error_is": "from the 0.27 eV by which such a contact's cells usually scatter", "chemical_potentials_against_the_elements_eV": {"Si": -0.36, "C": -0.36, "Sc": -0.76, "Ni": -0.38, "Ga": -0.76}, "cells": [{"contact_face": "(111)", "contact_strains_percent": [-3.9, -3.9], "area_angstrom2": 57.4, "formula": "C64Ga16Ni31Sc17Si63", "electron_barrier_eV": 1.12, "hole_barrier_eV": 2.01, "interface_energy_J_per_m2": 1.15, "rough_electron_barrier_at_the_opposite_face_eV": 1.04, "k_mesh": [4, 4, 1], "largest_force_eV_per_angstrom": 0.078, "relaxation_settled": true, "thickest_mixed_layer_angstrom": 0.4, "contact_atoms": 64, "contact_atoms_over_3.6_angstrom_from_the_semiconductors": 46, "structure_from_the_learned_potential": {"lattice_angstrom": [[-1.538, 7.991, 0.0], [-6.152, -5.327, 0.0], [0.782, 1.333, 38.348]], "species": ["Ni", "Ga", "Ga", "Ga", "Ga", "Ni", "Ni", "Ni", "Ni", "Ni", "Ni", "Ni", "Sc", "Sc", "Sc", "Sc", "Sc", "C", "C", "C", "C", "C", "C", "C", "Si", "Si", "Si", "Si", "Si", "Si", "Si", "C", "C", "C", "C", "C", "C", "C", "Si", "Si", "Si", "Si", "Si", "Si", "Si", "C", "C", "C", "C", "C", "C", "C", "Si", "Si", "Si", "Si", "Si", "Si", "Si", "C", "C", "C", "C", "C", "C", "C", "Si", "Si", "Si", "Si", "Si", "Si", "Si", "C", "C", "C", "C", "C", "C", "C", "Si", "Si", "Si", "Si", "Si", "Si", "Si", "C", "C", "C", "C", "C", "C", "C", "Si", "Si", "Si", "Si", "Si", "Si", "Si", "C", "C", "C", "C", "C", "C", "C", "Si", "Si", "Si", "Si", "Si", "Si", "Si", "C", "C", "C", "C", "C", "C", "C", "Si", "Si", "Si", "Si", "Si", "Si", "Si", "C", "C", "C", "C", "C", "C", "C", "Si", "Si", "Si", "Si", "Si", "Si", "Si", "Ni", "Ni", "Ni", "Ni", "C", "Ni", "Ni", "Ni", "Ga", "Ga", "Ga", "Ga", "Sc", "Sc", "Sc", "Sc", "Ni", "Ni", "Ni", "Ni", "Ga", "Ga", "Ga", "Ga", "Ni", "Ni", "Ni", "Ni", "Sc", "Sc", "Sc", "Sc", "Ni", "Ni", "Ni", "Ni", "Ga", "Ga", "Ga", "Ga", "Ni", "Ni", "Ni", "Ni", "Sc", "Sc", "Sc", "Sc"], "cartesian_positions_angstrom": [[-4.627, 4.438, -15.522], [-1.539, 0.89, -14.812], [-5.362, 2.299, -14.569], [-2.405, 4.869, -14.558], [-4.568, -1.845, -14.566], [-1.539, 7.144, -14.249], [-0.821, 3.093, -14.244], [-3.819, 0.416, -14.252], [-6.159, -0.001, -13.819], [-2.31, -1.33, -13.69], [-5.392, -3.99, -13.704], [-3.092, 2.658, -13.694], [-4.619, 4.437, -12.423], [-1.539, 0.887, -12.072], [-1.711, 6.13, -11.974], [-5.995, -1.885, -11.975], [-4.602, 1.077, -11.976], [-6.155, -0.003, -10.466], [-3.093, 0.088, -10.438], [-1.611, 7.932, -10.439], [-1.455, 2.629, -10.438], [-3.109, 5.288, -10.405], [-4.634, 2.706, -10.405], [-4.569, -2.673, -10.404], [-1.561, 4.388, -9.774], [-4.563, -0.883, -9.774], [-6.186, 1.816, -9.774], [-6.095, -3.617, -9.759], [-1.625, -0.91, -9.76], [-3.053, 1.856, -9.76], [-4.616, 4.437, -9.707], [-6.161, 1.771, -7.886], [-1.533, 4.431, -7.886], [-4.613, -0.882, -7.886], [-6.142, -3.569, -7.872], [-1.558, -0.892, -7.873], [-3.069, 1.791, -7.872], [-4.615, 4.437, -7.834], [-6.146, -1.783, -7.253], [-1.546, 6.211, -7.253], [-4.614, 0.894, -7.254], [-1.539, 0.885, -7.243], [-6.151, 3.542, -7.224], [-3.084, -1.775, -7.225], [-3.071, 3.554, -7.224], [-1.538, 0.887, -5.353], [-3.071, 3.552, -5.342], [-6.149, -1.778, -5.36], [-1.54, 6.213, -5.359], [-3.079, -1.774, -5.343], [-4.614, 0.889, -5.36], [-6.151, 3.547, -5.342], [-6.152, -3.553, -4.723], [-1.534, 4.439, -4.723], [-4.616, -0.886, -4.723], [-6.153, 1.772, -4.723], [-1.538, -0.888, -4.723], [-3.076, 1.774, -4.723], [-4.613, 4.438, -4.718], [-6.152, -3.552, -2.836], [-1.538, 4.44, -2.836], [-4.614, -0.888, -2.836], [-6.152, 1.776, -2.836], [-1.538, -0.888, -2.836], [-3.076, 1.776, -2.836], [-4.614, 4.44, -2.836], [-4.614, -2.664, -2.205], [-6.152, 0.0, -2.205], [-3.076, 0.0, -2.205], [-4.614, 2.664, -2.205], [0.0, 0.0, -2.205], [-1.538, 2.664, -2.205], [-3.076, 5.327, -2.205], [-4.614, -2.664, -0.312], [-6.152, 0.0, -0.312], [-3.076, 0.0, -0.312], [-4.614, 2.664, -0.312], [0.0, 0.0, -0.312], [-1.538, 2.664, -0.312], [-3.076, 5.327, -0.312], [-6.152, -3.552, 0.312], [-1.538, 4.44, 0.312], [-4.614, -0.888, 0.312], [-6.152, 1.776, 0.312], [-1.538, -0.888, 0.312], [-3.076, 1.776, 0.312], [-4.614, 4.44, 0.312], [-6.152, -3.552, 2.199], [-1.538, 4.44, 2.199], [-4.614, -0.888, 2.199], [-6.152, 1.776, 2.199], [-1.538, -0.888, 2.199], [-3.076, 1.776, 2.199], [-4.614, 4.44, 2.199], [-1.538, 0.888, 2.83], [-3.076, 3.552, 2.83], [-6.152, -1.776, 2.83], [-1.538, 6.215, 2.83], [-3.076, -1.776, 2.83], [-4.614, 0.888, 2.83], [-6.152, 3.552, 2.83], [-1.538, 0.886, 4.725], [-3.072, 3.554, 4.725], [-6.155, -1.775, 4.731], [-1.537, 6.217, 4.733], [-3.074, -1.771, 4.73], [-4.615, 0.891, 4.725], [-6.148, 3.55, 4.731], [-6.153, -3.556, 5.344], [-1.54, 4.442, 5.357], [-4.617, -0.882, 5.344], [-6.151, 1.774, 5.357], [-1.535, -0.886, 5.357], [-3.075, 1.777, 5.34], [-4.607, 4.442, 5.344], [-3.075, 1.778, 7.223], [-4.604, 4.445, 7.236], [-6.152, -3.56, 7.236], [-4.621, -0.881, 7.236], [-6.147, 1.768, 7.26], [-1.531, -0.877, 7.26], [-1.548, 4.444, 7.261], [-4.613, -2.662, 7.822], [-4.602, 2.664, 7.861], [-3.08, 0.011, 7.862], [-1.543, 2.657, 7.861], [-6.162, -0.011, 7.892], [-3.081, 5.346, 7.892], [-7.672, 2.662, 7.892], [-4.615, -2.662, 9.69], [-4.579, 2.668, 9.75], [-3.097, 0.032, 9.751], [-1.555, 2.634, 9.75], [-3.085, 5.361, 9.825], [-7.66, 2.656, 9.823], [-6.177, -0.021, 9.824], [-4.641, 4.427, 10.349], [-6.151, -3.52, 10.346], [-4.588, -0.903, 10.349], [-6.058, 1.749, 10.449], [-1.61, 4.375, 10.449], [-1.561, -0.79, 10.451], [-3.077, 1.778, 10.444], [-4.614, -2.664, 11.882], [-7.097, 2.984, 12.017], [-6.167, -0.67, 12.02], [-3.657, 5.69, 12.029], [-3.081, 1.783, 12.296], [-2.327, 3.718, 12.629], [-1.775, 0.166, 12.629], [-5.128, 1.462, 12.635], [-3.927, -0.632, 13.091], [-4.73, 3.723, 13.093], [-0.565, 2.243, 13.086], [-1.542, 6.217, 13.097], [-3.074, 1.779, 14.516], [-3.803, 5.796, 14.678], [-6.923, 3.066, 14.652], [-6.191, -0.864, 14.653], [-1.534, 6.217, 15.827], [-4.615, 3.555, 15.742], [-0.766, 2.221, 15.709], [-3.844, -0.444, 15.741], [-2.313, 4.008, 16.557], [-5.383, 1.33, 16.523], [-1.537, -0.012, 16.556], [-4.601, -2.661, 16.533], [-3.072, 1.777, 17.091], [-6.146, -0.896, 17.262], [-3.849, 5.772, 17.352], [-6.918, 3.118, 17.258], [-3.85, -0.382, 18.349], [-0.801, 2.213, 18.295], [-4.597, 3.492, 18.349], [-1.5, 6.224, 18.39], [-2.306, 4.003, 19.43], [-5.379, 1.332, 19.636], [-1.533, -0.008, 19.432], [-4.601, -2.661, 19.317], [-3.072, 1.776, 20.167], [-6.137, -0.898, 20.122], [-3.853, 5.769, 20.168], [-6.91, 3.121, 20.125], [-3.807, -0.469, 20.975], [-0.763, 2.221, 20.84], [-4.599, 3.592, 20.976], [-1.576, 6.201, 20.995], [-4.7, -2.664, 22.024], [-1.481, 0.081, 22.053], [-5.387, 1.33, 22.116], [-2.246, 3.922, 22.051]]}, "structure_relaxed_in_r2scan": {"lattice_angstrom": [[-1.538, 7.991, 0.0], [-6.152, -5.327, 0.0], [0.788, 1.317, 38.41]], "species": ["Ni", "Ga", "Ga", "Ga", "Ga", "Ni", "Ni", "Ni", "Ni", "Ni", "Ni", "Ni", "Sc", "Sc", "Sc", "Sc", "Sc", "C", "C", "C", "C", "C", "C", "C", "Si", "Si", "Si", "Si", "Si", "Si", "Si", "C", "C", "C", "C", "C", "C", "C", "Si", "Si", "Si", "Si", "Si", "Si", "Si", "C", "C", "C", "C", "C", "C", "C", "Si", "Si", "Si", "Si", "Si", "Si", "Si", "C", "C", "C", "C", "C", "C", "C", "Si", "Si", "Si", "Si", "Si", "Si", "Si", "C", "C", "C", "C", "C", "C", "C", "Si", "Si", "Si", "Si", "Si", "Si", "Si", "C", "C", "C", "C", "C", "C", "C", "Si", "Si", "Si", "Si", "Si", "Si", "Si", "C", "C", "C", "C", "C", "C", "C", "Si", "Si", "Si", "Si", "Si", "Si", "Si", "C", "C", "C", "C", "C", "C", "C", "Si", "Si", "Si", "Si", "Si", "Si", "Si", "C", "C", "C", "C", "C", "C", "C", "Si", "Si", "Si", "Si", "Si", "Si", "Si", "Ni", "Ni", "Ni", "Ni", "C", "Ni", "Ni", "Ni", "Ga", "Ga", "Ga", "Ga", "Sc", "Sc", "Sc", "Sc", "Ni", "Ni", "Ni", "Ni", "Ga", "Ga", "Ga", "Ga", "Ni", "Ni", "Ni", "Ni", "Sc", "Sc", "Sc", "Sc", "Ni", "Ni", "Ni", "Ni", "Ga", "Ga", "Ga", "Ga", "Ni", "Ni", "Ni", "Ni", "Sc", "Sc", "Sc", "Sc"], "cartesian_positions_angstrom": [[-4.628, 4.449, -15.472], [-1.535, 0.896, -14.813], [-5.365, 2.327, -14.532], [-2.416, 4.868, -14.528], [-4.558, -1.837, -14.548], [-1.531, 7.14, -14.337], [-0.817, 3.109, -14.322], [-3.829, 0.425, -14.357], [-6.154, 0.006, -13.754], [-2.3, -1.308, -13.685], [-5.403, -3.969, -13.71], [-3.094, 2.655, -13.681], [-4.618, 4.45, -12.43], [-1.537, 0.883, -12.092], [-1.71, 6.175, -11.988], [-6.035, -1.906, -11.988], [-4.564, 1.055, -11.997], [-6.152, -0.003, -10.483], [-3.084, 0.077, -10.428], [-1.603, 7.942, -10.425], [-1.465, 2.628, -10.425], [-3.102, 5.299, -10.41], [-4.624, 2.697, -10.413], [-4.578, -2.675, -10.412], [-1.564, 4.397, -9.785], [-4.566, -0.892, -9.786], [-6.173, 1.815, -9.786], [-6.102, -3.608, -9.754], [-1.61, -0.905, -9.755], [-3.054, 1.843, -9.757], [-4.614, 4.437, -9.725], [-6.159, 1.77, -7.889], [-1.532, 4.435, -7.889], [-4.614, -0.882, -7.89], [-6.141, -3.567, -7.865], [-1.557, -0.892, -7.866], [-3.069, 1.791, -7.867], [-4.615, 4.438, -7.845], [-6.148, -1.78, -7.255], [-1.544, 6.212, -7.255], [-4.614, 0.892, -7.255], [-1.538, 0.886, -7.241], [-6.148, 3.543, -7.23], [-3.085, -1.777, -7.23], [-3.072, 3.557, -7.231], [-1.538, 0.888, -5.348], [-3.072, 3.554, -5.342], [-6.151, -1.777, -5.356], [-1.54, 6.214, -5.356], [-3.081, -1.775, -5.341], [-4.615, 0.889, -5.356], [-6.152, 3.546, -5.342], [-6.152, -3.553, -4.724], [-1.535, 4.44, -4.724], [-4.617, -0.886, -4.724], [-6.153, 1.772, -4.724], [-1.539, -0.888, -4.724], [-3.076, 1.775, -4.724], [-4.614, 4.438, -4.721], [-6.152, -3.552, -2.836], [-1.538, 4.44, -2.836], [-4.614, -0.888, -2.836], [-6.152, 1.776, -2.836], [-1.538, -0.888, -2.836], [-3.076, 1.776, -2.836], [-4.614, 4.44, -2.836], [-4.614, -2.664, -2.205], [-6.152, 0.0, -2.205], [-3.076, 0.0, -2.205], [-4.614, 2.664, -2.205], [0.0, 0.0, -2.205], [-1.538, 2.664, -2.205], [-3.076, 5.327, -2.205], [-4.614, -2.664, -0.312], [-6.152, 0.0, -0.312], [-3.076, 0.0, -0.312], [-4.614, 2.664, -0.312], [0.0, 0.0, -0.312], [-1.538, 2.664, -0.312], [-3.076, 5.327, -0.312], [-6.152, -3.552, 0.312], [-1.538, 4.44, 0.312], [-4.614, -0.888, 0.312], [-6.152, 1.776, 0.312], [-1.538, -0.888, 0.312], [-3.076, 1.776, 0.312], [-4.614, 4.44, 0.312], [-6.152, -3.552, 2.199], [-1.538, 4.44, 2.199], [-4.614, -0.888, 2.199], [-6.152, 1.776, 2.199], [-1.538, -0.888, 2.199], [-3.076, 1.776, 2.199], [-4.614, 4.44, 2.199], [-1.538, 0.888, 2.83], [-3.076, 3.552, 2.83], [-6.152, -1.776, 2.83], [-1.538, 6.215, 2.83], [-3.076, -1.776, 2.83], [-4.614, 0.888, 2.83], [-6.152, 3.552, 2.83], [-1.538, 0.887, 4.72], [-3.075, 3.552, 4.72], [-6.154, -1.777, 4.725], [-1.538, 6.215, 4.727], [-3.074, -1.773, 4.726], [-4.615, 0.888, 4.72], [-6.149, 3.549, 4.726], [-6.152, -3.556, 5.342], [-1.541, 4.44, 5.351], [-4.617, -0.885, 5.342], [-6.15, 1.772, 5.352], [-1.535, -0.885, 5.351], [-3.076, 1.776, 5.337], [-4.609, 4.441, 5.342], [-3.076, 1.776, 7.213], [-4.606, 4.444, 7.228], [-6.151, -3.56, 7.228], [-4.62, -0.885, 7.228], [-6.144, 1.767, 7.249], [-1.533, -0.878, 7.248], [-1.547, 4.437, 7.248], [-4.613, -2.664, 7.82], [-4.6, 2.664, 7.859], [-3.081, 0.011, 7.858], [-1.544, 2.651, 7.858], [-6.162, -0.014, 7.881], [-3.079, 5.343, 7.88], [-7.672, 2.66, 7.881], [-4.613, -2.665, 9.69], [-4.58, 2.671, 9.743], [-3.096, 0.025, 9.741], [-1.552, 2.629, 9.742], [-3.073, 5.355, 9.799], [-7.667, 2.648, 9.798], [-6.174, -0.014, 9.799], [-4.623, 4.436, 10.348], [-6.152, -3.539, 10.346], [-4.599, -0.897, 10.341], [-6.068, 1.76, 10.442], [-1.595, 4.373, 10.441], [-1.564, -0.81, 10.449], [-3.078, 1.774, 10.451], [-4.613, -2.664, 11.866], [-7.062, 3.005, 12.075], [-6.162, -0.729, 12.063], [-3.716, 5.704, 12.104], [-3.091, 1.764, 12.307], [-2.314, 3.806, 12.605], [-1.715, 0.111, 12.596], [-5.204, 1.441, 12.608], [-3.908, -0.602, 13.091], [-4.719, 3.707, 13.097], [-0.594, 2.246, 13.07], [-1.554, 6.21, 13.091], [-3.071, 1.779, 14.498], [-3.808, 5.799, 14.71], [-6.934, 3.069, 14.652], [-6.198, -0.871, 14.634], [-1.542, 6.218, 15.859], [-4.611, 3.562, 15.784], [-0.777, 2.213, 15.708], [-3.858, -0.436, 15.762], [-2.319, 4.02, 16.595], [-5.387, 1.34, 16.531], [-1.545, -0.015, 16.595], [-4.595, -2.656, 16.569], [-3.068, 1.789, 17.016], [-6.14, -0.892, 17.161], [-3.852, 5.779, 17.433], [-6.924, 3.13, 17.23], [-3.886, -0.328, 18.388], [-0.818, 2.232, 18.296], [-4.595, 3.437, 18.404], [-1.448, 6.22, 18.444], [-2.313, 4.01, 19.546], [-5.377, 1.336, 19.838], [-1.526, -0.008, 19.48], [-4.588, -2.661, 19.36], [-3.058, 1.775, 20.214], [-6.131, -0.898, 20.171], [-3.852, 5.78, 20.23], [-6.912, 3.127, 20.153], [-3.806, -0.455, 21.005], [-0.752, 2.226, 20.844], [-4.599, 3.582, 21.015], [-1.567, 6.198, 21.044], [-4.694, -2.676, 22.08], [-1.474, 0.079, 22.114], [-5.389, 1.344, 22.257], [-2.248, 3.91, 22.134]]}}], "notes_on_the_results": {"notes": ["the chemical potentials given are in the middle of the range that the two crystals allow; the search could add or remove atoms at those, as if from a reservoir, and the interface energy includes what that gained; had the two crystals been their only source, with pure elements left over, the same cells would give about 1.5 J/m², or less if those elements reacted in turn"]}, "run_times": ["structure search with the learned potential PET-MAD (191 atoms): 574 s on 16 vCPUs (Intel Xeon).", "r²SCAN relaxation in our DFT code (191 atoms): 228 s on 16 vCPUs (AMD EPYC).", "r²SCAN single point in our DFT code (191 atoms): 1,100 s on 16 vCPUs (AMD EPYC)."]}